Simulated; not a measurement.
{"formula": "SI2O6", "space_group": "C2/c", "property": "refractive index and optical absorption", "method": {"name": "r²SCAN+rVV10 by independent particles, moved to HSE06's gap, without excitons, local fields, phonons or spin–orbit coupling", "program": "dft", "known_error": "In our tests on 54 crystals with direct gaps over 1.2 eV, it missed the refractive index measured below the gap by 3% on average, while Abbe numbers were about a quarter too high, and absorption near the edge was often only half the measured."}, "notes": ["Local fields would lower the index and the absorption most for light polarised perpendicular to its layers. In our tests on four layered semiconductors, that index less the one within the layers was 0.2 to 0.6 too high, so a large birefringence may be half the real one, and a small one many times too small or of the wrong sign. If p, d or f levels of I form a band edge, spin–orbit coupling mixes them, which can brighten a weak or forbidden transition, though not one that parity forbids, and can shrink the spread between polarisations.", "The onsets share the error of HSE06's gap. In our tests on 150 semiconductors to which it gave 1 to 4 eV, HSE06 missed the measured gap by 0.3 eV on average, and was up to about 1 eV too narrow in ionic ones.", "Coordinates of k are in the reciprocal axes of the conventional cell.", "The remaining notes are on the crystal's structure and ground state.", "The gap in r²SCAN+rVV10 is typically 20 to 30% too narrow, by our tests."], "caution": "Some of these results are doubtful; see the notes after them.", "values": {"refractive_index_at_long_wavelengths": 2.16, "electronic_permittivity": 4.68, "refractive_index_at_589_nm": 2.29, "refractive_index_at_589_nm_by_polarisation": {"nearly perpendicular to the ab plane": 1.89, "along b": 2.44, "at 4° from a": 2.49}, "birefringence_at_long_wavelengths": 0.498, "birefringence_at_589_nm": 0.6, "abbe_number": 11, "onset_of_direct_absorption_at_1_per_μm_eV": 3.24, "onset_above_band_gap_eV": 0.16, "onset_of_direct_absorption_at_10_per_μm_eV": 3.59, "direct_absorption_at_589_nm_per_μm": 0, "efficiency_of_an_ideal_solar_cell_0.5_μm_thick_by_direct_absorption_percent": 2.3}, "structure": {"cell": {"a": 15.198, "b": 4.681, "c": 9.826, "beta": 125.14}, "sites": [["S", "4e", 0, 0.1852, 0.25], ["I", "8f", 0.1635, 0.2898, 0.7531], ["O", "8f", 0.0215, 0.3615, 0.1471], ["O", "8f", 0.0947, 0.0025, 0.3686], ["O", "8f", 0.2159, 0.4902, 0.1417]], "relaxed_in": "r²SCAN+rVV10", "starting_structure": "a calculated one from the Materials Project"}, "ground_state": {"method": "r²SCAN+rVV10", "program": "dft", "energy_above_hull_meV_per_atom": 0, "magnetic_order": "none"}, "notes_on_the_results": {"notes": ["Every transition is moved up by 0.87 eV, which makes the least direct gap 3.23 eV, as in HSE06. The band gap in HSE06 is 3.08 eV, and without phonons nothing is absorbed between the two.", "The transition across r²SCAN+rVV10's least direct gap, at a point near k = (0.06, 0.03, −0.07), is weak: its Kane energy 2|p|²/m is 0.19 eV, as a mean over polarisations. The first transition at that point whose mean Kane energy is 1 eV or more lies 0.46 eV higher.", "Some polarisation reaches 1 per μm at 3.23 eV, and at 3.40 eV all of them do, a spread of 0.17 eV. The first polarisation lies along b and the last at 48° from c, 90° apart.", "Up to 10 eV, the mean ε₂, smoothed, has peaks of 7.5 at 4.2 eV, 6.4 at 6.0 eV and 1.8 at 8.6 eV.", "Sunlight (AM1.5G) offers 1.4 mA/cm² above the band gap of 3.08 eV, of which a film 500 nm thick on a mirror, with no reflection at its front, absorbs 0.9 by direct transitions. With only the radiative loss of a perfect absorber with that gap, a film's efficiency would be 2.3%.", "Spin–orbit coupling, which is left out, narrows the least direct gap by 0.11 eV, and may move the onsets by as much."]}, "run_times": {"this_property": ["HSE06 single point with band energies (18 atoms, 45 k-points, bands at 9 k-points): 40 s on 16 vCPUs (AMD EPYC).", "r²SCAN+rVV10 single point with independent-particle optics, 2 runs (18 atoms, 60 k-points): 26 s (1 k-point for the optics, 27 empty bands) and 32 min (59 empty bands) on 4 vCPUs (AMD EPYC).", "Together these used 2.3 vCPU-hours."]}}